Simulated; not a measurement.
{"formula": "K3Rh(C2O4)2Cl2·4H2O", "space_group": "C2/m", "property": "Seebeck coefficient against doping and temperature", "of": {"carriers": "electrons"}, "method": {"name": "Boltzmann equation at a constant relaxation time, on HSE06's bands with spin–orbit coupling, as our own script fitted them to its levels and r²SCAN's", "program": "The DFT code and BoltzTraP2 26.3.1", "known_error": "In our only tests with gaps over 1 eV in r²SCAN, on three oxides and TiCoSb, whose gaps reach 2.2 eV, it fell short of all 14 measured coefficients, typically by a third."}, "notes": ["BoltzTraP2 interpolated the bands from 39 k-points that symmetry leaves distinct, and misses further points near the edges by about 1 meV.", "Each mass is that of one parabolic band with as many electrons and the same conductivity or Seebeck coefficient.", "While one sign of carrier conducts, the coefficient depends on how the relaxation time changes with energy, and not on its length. The second set of values has scattering in proportion to the density of states, which in doped crystals missed measurements by more, nearly always falling short, and sometimes had the wrong sign.", "The highest power factor is sought among the dopings of 10¹⁷ to 10²¹ per cm³ that give the coefficient the carriers' own sign, and leave the Fermi level within 0.5 eV of the gap.", "Doping only moves the Fermi level in the static crystal's bands, which is crude at 10²¹ per cm³. Phonon drag and polarons are left out, and whether the crystal can be so doped or so heated isn't calculated.", "The remaining notes are on the crystal's structure and ground state.", "In our tests on compounds of Rh, Ir, Pd, Pt or Au with oxygen or a halogen, the gap in r²SCAN was typically 30 to 50% narrower than HSE06's, which may itself be too wide."], "caution": "Some of these results are doubtful; see the notes after them.", "structure": {"cell": {"a": 11.627, "b": 11.736, "c": 6.251, "beta": 116.91}, "sites": [["K", "2a", 0, 0, 0], ["K", "4h", 0, 0.2673, 0.5], ["Rh", "2b", 0, 0.5, 0], ["H", "8j", 0.131, 0.2454, 0.0864], ["H", "8j", 0.2127, 0.1586, 0.0316], ["C", "8j", 0.2307, 0.434, 0.392], ["O", "8j", 0.1281, 0.1934, 0.9629], ["O", "8j", 0.1234, 0.387, 0.2414], ["O", "8j", 0.1735, 0.1182, 0.4692], ["Cl", "4i", 0.364, 0, 0.1868]], "relaxed_in": "r²SCAN", "starting_structure": "a calculated one from the Materials Project"}, "values": {"net_doping_per_cm3": [1e+18, 1e+19, 1e+20, 1e+21], "seebeck_coefficient_microvolt_per_K": {"300 K": [-731, -532, -333, -121], "600 K": [-744, -546, -346, -132], "900 K": [-745, -546, -346, -132]}, "seebeck_coefficient_with_scattering_by_density_of_states_microvolt_per_K": {"300 K": [-761, -562, -362, -146], "600 K": [-760, -561, -361, -144], "900 K": [-754, -555, -355, -139]}, "seebeck_coefficient_by_axis_microvolt_per_K": {"best conducting": {"300 K": [-731, -533, -333, -121], "600 K": [-744, -546, -346, -133], "900 K": [-745, -546, -347, -132]}, "second": {"300 K": [-673, -474, -274, -57], "600 K": [-698, -500, -300, -86], "900 K": [-712, -514, -314, -102]}, "third": {"300 K": [-696, -498, -298, -86], "600 K": [-720, -521, -322, -110], "900 K": [-729, -531, -331, -120]}}, "conductivity_over_relaxation_time_1e18_per_ohm_m_s": {"300 K": [0.0037, 0.037, 0.36, 3.5], "600 K": [0.0031, 0.031, 0.31, 2.8], "900 K": [0.0025, 0.025, 0.25, 2.2]}, "conductivity_over_relaxation_time_by_axis_1e18_per_ohm_m_s": {"best conducting": {"300 K": [0.011, 0.11, 1.1, 10], "600 K": [0.0092, 0.092, 0.91, 8.4], "900 K": [0.0075, 0.075, 0.74, 6.5]}, "second": {"300 K": [6.4e-05, 0.00064, 0.0061, 0.04], "600 K": [3.5e-05, 0.00035, 0.0034, 0.024], "900 K": [2.4e-05, 0.00023, 0.0023, 0.017]}, "third": {"300 K": [2.4e-05, 0.00024, 0.0024, 0.018], "600 K": [1.6e-05, 0.00016, 0.0016, 0.013], "900 K": [1.2e-05, 0.00012, 0.0012, 0.0095]}}, "fermi_level_above_the_conduction_band_bottom_eV": {"300 K": [-0.18, -0.12, -0.06, 0.02], "600 K": [-0.38, -0.26, -0.14, 0.0], "900 K": [-0.59, -0.42, -0.23, -0.03]}, "conductivity_mass_in_electron_masses": {"300 K": [7.7, 7.7, 7.7, 8.1], "600 K": [9.2, 9.2, 9.2, 10], "900 K": [11, 11, 11, 13]}, "seebeck_mass_in_electron_masses": {"300 K": [6.3, 6.3, 6.1, 4.6], "600 K": [3.5, 3.5, 3.4, 2.6], "900 K": [2.3, 2.3, 2.3, 1.7]}, "highest_power_factor_over_relaxation_time_1e10_W_per_m_K2_s": {"300 K": 6.3, "600 K": 6.0, "900 K": 4.8}, "doping_at_that_power_factor_per_cm3": {"300 K": 5e+20, "600 K": 5e+20, "900 K": 5e+20}, "seebeck_coefficient_at_that_power_factor_microvolt_per_K": {"300 K": -188, "600 K": -201, "900 K": -201}, "gap_of_these_bands_eV": 3.89}, "ground_state": {"method": "r²SCAN", "program": "dft", "energy_above_hull_meV_per_atom": 53, "magnetic_order": "none"}, "notes_on_the_results": {"notes": ["The electrons are so heavy that they may hop rather than move in bands, which the calculation assumes.", "The bands are r²SCAN's, corrected by a fit to HSE06's own levels at 36 k-points. Near the edges the fit misses a point that is left out of it by about 2 meV, on average.", "The bands have a gap of 3.89 eV, against a gap of 2.42 eV in r²SCAN with spin–orbit coupling.", "Within 0.3 eV of their bottom, the conduction bands have minima at the zone-boundary point k = (0.5, 0.5, −0.5) (one valley). Here k is in the reciprocal axes of the conventional cell. Valleys with a barrier of under 15 meV between them count as one.", "The values without an axis are for grains of all orientations side by side. In so low a symmetry the axes are the conductivity's principal ones, which are found anew at each doping and temperature. It can conduct under 5% as well along the second and along the third as it does at best, so the coefficient there is of little use."]}, "run_times": {"this_property": ["r²SCAN+SOC single point with band energies, 3 runs (30 atoms, 24 k-points): from 12 s (bands at 6 k-points) to 33 s (bands at 39 k-points) on 16 vCPUs (AMD EPYC), summing to 63 s.", "Gaussian-process model of a hybrid's correction to the bands, 3 runs: 1 s each on 4 vCPUs (Intel Xeon), summing to 3 s.", "HSE06+SOC single point with band energies, 3 runs (30 atoms, 12 k-points, light settings): from 52 s (bands at 9 k-points) to 3.9 min (bands at 12 k-points) on 32 vCPUs, summing to 6.8 min.", "BoltzTraP2, band interpolation and Boltzmann transport (30 atoms, 9 bands, 39 irreducible k-points): 4 s on 4 vCPUs (Intel Xeon).", "BoltzTraP2, band interpolation and search for valleys (30 atoms, 9 bands, 39 irreducible k-points): 2 s on 4 vCPUs (Intel Xeon).", "Together these used 3.9 vCPU-hours."]}}